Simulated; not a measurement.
{"formula": "Rb2Mo3As3", "space_group": "P-6m2", "property": "electron–phonon coupling and superconductivity", "method": {"name": "An attempt at harmonic phonons and their coupling to the electrons by linear response in r²SCAN, without spin–orbit coupling, and then at the isotropic Eliashberg equations, with an assumed μ* of 0.13, the conventional value (arXiv:cond-mat/9604124), which we take at the phonons' root mean square energy", "program": "dft", "known_error": "In our tests, several metals that have been made had an imaginary phonon in PBEsol, and of the 48 that didn't, three had one in r²SCAN."}, "notes": ["The second relaxation and the linear response have no dispersion forces."], "caution": "Some of these results are doubtful; see the notes after them.", "structure": {"cell": {"a": 10.403, "c": 4.432}, "sites": [["Rb", "1a", 0, 0, 0], ["Rb", "3k", 0.2053, 0.7947, 0.5], ["Mo", "3j", 0.7577, 0.2423, 0], ["Mo", "3k", 0.5804, 0.4196, 0.5], ["As", "3j", 0.4988, 0.5012, 0], ["As", "3k", 0.8362, 0.1638, 0.5]], "relaxed_in": "r²SCAN+rVV10", "starting_structure": "a calculated one from the Open Quantum Materials Database"}, "values": {"electron_phonon_coupling_lambda": null, "superconducting_temperature_K": null}, "ground_state": {"method": "r²SCAN+rVV10", "program": "dft", "energy_above_hull_meV_per_atom": 0, "magnetic_order": "none"}, "notes_on_the_results": {"notes": ["No value is given. Its phonons are real at the calculated wavevectors but come out imaginary between them, as they do in a crystal that is nearly unstable, or on a mesh that is too coarse. No larger mesh was tried, by our limits on a calculation's memory and time.", "The run's numbers follow all the same. They may be far off.", "The DFT code relaxed the crystal again in r²SCAN, where its volume is 2.2% larger. Linear response gave its harmonic phonons and their coupling to the electrons, on a mesh that stands for a supercell 13 Å wide. The electrons' smearing of 0.4 eV, with which the phonons were calculated, can hide a weak charge-density wave. For the sums over the Fermi surface, the phonons and their coupling were interpolated onto a much denser mesh.", "Coupling: λ = 8.68, with 0.29 states per eV per atom at r²SCAN's Fermi level. The density of states is averaged over much less than 0.1 eV, and a mean over that range differs from it. The phonons that couple have a logarithmic mean of 2.0 meV and a root mean square of 4.4 meV, so λ⟨ω²⟩ = 164 meV². That product goes inversely as the mass of the atoms that move, so it weighs light atoms most, and compares the strength of scattering only between crystals of like masses. The highest phonon is 36.4 meV.", "Phonons under 1.7 meV give half of λ. Phonons this soft may be real, or too soft. In our test, r²SCAN gave Cd such phonons, and over twice its measured λ. By wavevector, the 15% of the zone that couples most strongly gives half. The three lowest of the 48 branches give 87%. By the atoms that move, Rb gives 1.53, Mo gives 5.79 and As gives 1.36.", "Transition: the isotropic Eliashberg equations give 12.4 K with an assumed repulsion of μ* = 0.13 at the phonons' root mean square energy, 13.6 K with 0.10 and 11.3 K with 0.16. McMillan's formula gives 5.4 K, and Allen and Dynes's 15.3 K.", "The anisotropic equations, which let the gap vary over the Fermi surface as it can in a clean crystal, and follow the density of states away from the Fermi level, give 13.5 K. At a quarter of that temperature, the middle 90% of the states at the Fermi level have gaps of 1.63 to 4.11 meV, a spread of 69% of their mean. They fall into two groups, with about 20% of the states near 1.72 and the rest near 4.02 meV.", "The coupling makes the electrons 1 + λ = 9.68 times as heavy, and with that their heat capacity over the temperature is γ = 52.60 mJ/(mol K²) per formula unit. The bands alone give a plasma energy of E = 1.6 eV and a Fermi speed of v = 0.29 × 10⁶ m/s, in the mean over directions. Without defects, the London penetration depth is then ħc√(1 + λ)/E = 393 nm. Mitrović's fit gives a superconducting gap of Δ = 2.98 meV for the isotropic transition, and so a coherence length of ħv/(πΔ(1 + λ)) = 2.13 nm. The isotropic gap and coherence length may be far off in a crystal with two groups of gaps.", "With an eighth of the points on the mesh for the Fermi surface, λ comes out 4% lower, and the transition 0.6 K lower. The full mesh's density of states is within 3% of the converged one. The phonons' own mesh wasn't refined. At q = (0, 0, 0.5) and q = (0.5, 0, 0.5) in the reciprocal axes of the cell that is given, where a distortion would double the primitive cell, the phonons are merely interpolated, so an instability there could be missed. The usual correction of the interpolated phonons, from a finer mesh of k-points, couldn't be had, so they are interpolated plainly, which can put λ a fifth or more off.", "Its λ is over 1.3, and one so large is often overstated. In our test, three compounds with one got about two to four times the λ that measurements give."]}, "run_times": {"this_property": ["r²SCAN single point, 2 runs (16 atoms): 19 s (45 k-points) and 43 s (275 k-points) on 4 vCPUs (Intel Xeon).", "r²SCAN relaxation (16 atoms, 144 k-points, 6 steps): 19 s on 16 vCPUs (Intel Xeon).", "r²SCAN DFPT electron–phonon coupling with its ground state, Boltzmann resistivity and Eliashberg equations (16 atoms, 96 k-points, 12-point q-mesh, 2,592-point fine k- and q-mesh): 26 min on 60 vCPUs (Intel Xeon).", "Together these used 26 vCPU-hours."]}}